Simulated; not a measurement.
{"formula": "InAlSb2", "space_group": "I-42d", "property": "point defect", "of": {"defect": "Si on Al's site"}, "method": {"name": "r²SCAN+rVV10 supercell at one k-point, searched from several starting structures in PBEsol, corrected for its size, and set against HSE06's band edges", "program": "VASP 6.6.1, with our DFT code for the band edges and the permittivity, and pydefect 0.10.1 for the correction", "known_error": "Twenty donors' levels were 0.15 eV from measured ones on average, but the seven deeper than 0.1 eV were 0.4 off and the worst 1.4; formation energies were 0.5 eV off for Schottky and Frenkel pairs, nearly all in halides, and a like calculation of neutral oxygen vacancies was 0.8 eV off."}, "notes": ["Charges from +1 to −3 were calculated, in a supercell of 48 atoms whose images lie 11.8 Å apart. There, at one mean-value k-point, away from Γ, VASP relaxed 17 defect structures with PBEsol, and then, with r²SCAN+rVV10, the best at each charge that the defect held. A relaxation stops, often at its first step in the second functional, once it is predicted to gain under 4 meV more in the first or 8 meV in the second, and that gain is counted. One that runs out of steps may have up to 50 meV left. The size correction (after Kumagai and Oba) uses a static permittivity of 13.6 to 13.8 by axis.", "The remaining notes are on the crystal's structure and ground state.", "Without spin–orbit coupling, a narrow gap in r²SCAN+rVV10 of a compound of Sb, Te, Hg or Tl can be too wide as well as too narrow.", "With spin–orbit coupling a gap in r²SCAN+rVV10 is usually too narrow, so it needn't be nearer the real one than the gap without."], "structure": {"cell": {"a": 6.335, "c": 12.634}, "sites": [["In", "4a", 0, 0, 0], ["Al", "4b", 0, 0, 0.5], ["Sb", "8d", 0.271, 0.25, 0.125]], "relaxed_in": "r²SCAN+rVV10", "starting_structure": "a calculated one from the Alexandria database"}, "values": {"host_band_gap_eV": 1.33, "stable_charges": [1, -1], "further_charges_may_be_stable": true, "transition_levels": [{"charges": "+1/-1", "above_valence_band_eV": 1.31, "below_conduction_band_eV": 0.02}], "formation_energy_with_fermi_level_at_valence_band_top_eV": {"+1": 0.14, "0": 1.46, "-1": 2.76, "-2": 4.68, "-3": 6.38}, "formation_energy_with_fermi_level_in_mid_gap_eV": 0.81, "growth_for_these_energies": {"favours_the_defect": "most", "chemical_potentials_from_elements_at_0_K_eV": {"Si": 0.0, "Al": -0.48}, "in_equilibrium_with": ["elemental Sb", "elemental Si", "solid InSb from the Materials Project"]}}, "ground_state": {"method": "r²SCAN+rVV10", "program": "our DFT code", "energy_above_hull_meV_per_atom": 0, "magnetic_order": "none"}, "notes_on_the_results": {"notes": ["Aligned by the mean electrostatic potential, HSE06's valence-band top lies 0.17 eV below r²SCAN+rVV10's, and its conduction-band bottom 0.07 eV above r²SCAN+rVV10's, whose gap is 1.09 eV with the supercell's settings. These values leave out spin–orbit coupling, which narrows the ground state's gap by 0.20 eV. Unless it is said below, a deep level stays put while those edges move, so its depth changes by that edge's shift.", "The level (+1/−1) takes more than one electron at once, but there the charge 0 lies 0.01 eV higher, so near that a negative U isn't shown.", "At a charge of +1, it has 4 Sb at 2.62 Å, where Al had 4 Sb at 2.67 Å. At a charge of −1, it has 3 Sb at 2.65 Å, 1 In at 3.18 Å and 1 Al at 3.19 Å, where Al had 4 Sb at 2.67 Å (of which 1 Sb is now 4.08 Å away), and lies 1.8 Å off the site.", "At a charge of −2, where it isn't stable, the last carriers may be the band's own, which only so small a cell holds near the defect. The level (+1/−1) lies so near the conduction-band bottom that the charge −1 may not be stable. Only the nearest neighbours are listed, so longer bonds may be left out."]}, "run_times": {"this_property": ["Our DFT code, r²SCAN single point, 2 runs (8 atoms): 6 s (36 k-points) and 11 s (147 k-points) on 4 vCPUs (AMD EPYC).", "Our DFT code, r²SCAN single point with band energies, 3 runs (8 atoms): from 6 s (36 k-points, bands at 7 k-points) to 11 s (36 k-points, bands at 39 k-points) on 4 vCPUs (AMD EPYC), summing to 26 s.", "Our DFT code, HSE06 single point with band energies (8 atoms, 75 k-points, bands at 2 k-points): 57 s on 16 vCPUs (AMD EPYC).", "Our DFT code, r²SCAN DFPT Γ-point phonons, permittivity and Born charges with their ground state (8 atoms, 5×5×5 k-mesh, further k-points of its own for the field's response): 41 s on 16 vCPUs (AMD EPYC).", "pydefect, finite-size charge corrections, 18 runs: 1 to 2 s each on 4 vCPUs (AMD EPYC), summing to 35 s.", "Its runs, timed or not, include those on the perfect crystal, and any on an element, but not those behind its hull of competing phases."]}}